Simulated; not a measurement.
{"formula": "PtPS4", "space_group": "P-1", "property": "Bader charges", "method": {"name": "r²SCAN+rVV10, with Bader's analysis of the density", "program": "our DFT code", "known_error": "In our tests on over 100 crystals, our DFT code's and VASP's mean charges of an element differed by 0.01 e in the median, and by about 0.3 e at most, in perchlorates, where our DFT code's match a calculation with all the electrons."}, "notes": ["Sites are numbered by element in the order of the structure's list, and are given only where an element's atoms differ by 0.05 e or more.", "A Bader charge is not an oxidation state: in a salt it's usually smaller, and in an alloy it also counts how the atoms share the space.", "Our own script averages the atoms' charges, and gives any maximum of the density on a bond between two like atoms of a non-metal or metalloid to those atoms.", "Electrons between the atoms, as in an electride, count as an atom's unless the density has a maximum there.", "The values leave out spin–orbit coupling."], "caution": "The crystal's structure or ground state is in some doubt; see the notes after the results.", "values": {"mean_charges_e": {"Pt": 0.38, "P": 1.54, "S": -0.48}, "charges_of_unlike_sites_e": {"S1": -0.46, "S2": -0.42, "S3": -0.51, "S4": -0.52}, "mean_basin_volumes_Å3": {"Pt": 23.8, "P": 10.6, "S": 27.2}}, "structure": {"cell": {"a": 5.959, "b": 6.411, "c": 7.67, "alpha": 85.45, "beta": 95.14, "gamma": 82.87}, "sites": [["Pt", "1a", 0, 0, 0], ["Pt", "1h", 0.5, 0.5, 0.5], ["P", "2i", 0.324, 0.787, 0.7727], ["S", "2i", 0.1061, 0.064, 0.7223], ["S", "2i", 0.1904, 0.5434, 0.6551], ["S", "2i", 0.3268, 0.755, 1.0397], ["S", "2i", 0.378, 0.2335, 0.339]], "relaxed_in": "r²SCAN+rVV10", "starting_structure": "a calculated one from the Alexandria database"}, "ground_state": {"method": "r²SCAN+rVV10", "program": "our DFT code", "energy_above_hull_meV_per_atom": 126, "magnetic_order": "none"}, "notes_on_the_results": {"notes": ["The remaining notes are on the crystal's structure and ground state.", "The crystal's relaxation moved far from the starting structure."]}, "run_times": {"this_property": ["Our DFT code, r²SCAN+rVV10 single point with Bader charges (12 atoms, 336 k-points): 27 s on 16 vCPUs (AMD EPYC)."]}}